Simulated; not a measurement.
{"formula": "LaNiGe", "space_group": "I4_1md", "property": "relaxed structure and formation energy", "method": {"name": "r²SCAN", "program": "dft", "known_error": "On alloys and other crystals with few anions or none in our tests, it missed measured formation enthalpies by 0.05 eV per atom and volumes by 1.5% on average. Its competing phases and elements may have used any of our builds. Put on one zero, their energies agreed within 0.13 meV per atom in nine of ten, but about one magnetic run in fifty ended in another state."}, "notes": ["A learned potential took the relaxation's first steps, and DFT finished it. No distortion of lower symmetry was looked for, except any that an order of spins or orbitals brings, so the crystal may be unstable against one.", "The hull is built from a list of measured and predicted phases of these elements, in the same method. Most of those were relaxed by a learned potential and then loosely by DFT, which in a few left the potential's cell as it was.", "In our tests the cohesive energies of 22 transition metals missed by 0.4 eV per atom on average, and a compound carries its elements' errors in proportion.", "The states at the Fermi level are averaged over about 0.1 eV.", "The formation energy is relative to double hcp La, ferromagnetic fcc Ni and diamond Ge."], "structure": {"cell": {"a": 4.215, "c": 14.263}, "sites": [["La", "4a", 0, 0, 0], ["Ni", "4a", 0, 0, 0.4113], ["Ge", "4a", 0, 0, 0.5801]], "relaxed_in": "r²SCAN", "before_relaxation": {"source": "a calculated one, made by putting other elements into a structure from the Materials Project or the Crystallography Open Database and relaxing it with the learned potential PET-OMat", "space_group": "I4_1md", "cell": {"a": 4.24, "c": 14.181}, "sites": [["La", "4a", 0, 0, 0], ["Ni", "4a", 0, 0, 0.4109], ["Ge", "4a", 0, 0, 0.5808]]}}, "values": {"formation_energy_eV_per_atom": -0.765, "energy_above_hull_meV_per_atom": 0, "cohesive_energy_eV_per_atom": 4.92, "band_gap_eV": 0.0, "states_at_fermi_level_per_eV_per_atom": 0.75, "unenhanced_sommerfeld_coefficient_mJ_per_K2_per_mol_of_atoms": 1.77, "density_g_per_cm3": 7.08, "volume_Å3_per_atom": 21.12, "magnetic_order": "none", "dimensions_of_bonding": 3, "is_polar": true, "nearest_neighbours_Å": {"Ni–Ge": 2.4, "La–Ni": 3.12}, "neighbours": {"La": "6 Ni (2 at 3.12 and 4 at 3.24 Å) and 6 Ge (4 at 3.19 and 2 at 3.21 Å)", "Ni": "3 Ge (2 at 2.40 and 1 at 2.41 Å) and 6 La (2 at 3.12 and 4 at 3.24 Å)", "Ge": "3 Ni (2 at 2.40 and 1 at 2.41 Å) and 6 La (4 at 3.19 and 2 at 3.21 Å)"}, "lowest_mixture_of_other_formulas": [{"formula": "La2Ni3Ge2", "space_group": "P2_1/c", "share_of_atoms": 0.538, "formation_energy_eV_per_atom": -0.657, "structure_is_by_analogy": true}, {"formula": "La3Ni4Ge4", "space_group": "Immm", "share_of_atoms": 0.282, "formation_energy_eV_per_atom": -0.739, "structure_is_by_analogy": true}, {"formula": "La4Ge3", "space_group": "I-43d", "share_of_atoms": 0.179, "formation_energy_eV_per_atom": -0.974, "structure_is_by_analogy": true}], "energy_above_that_mixture_meV_per_atom": -28}, "notes_on_the_results": {"notes": ["Another structure of this formula, one built by analogy with a form of CeNiGe, in space group P6_3/mmc, lies 18 meV per atom above the crystal.", "The relaxed crystal is itself among the listed phases, one built by analogy with a form of LaNiSi.", "No lower state came from starting with parallel or opposed spins."]}, "run_times": {"relaxation_and_ground_state": ["The learned potential PET-OMat, first guess at the structure, which DFT may not use (6 atoms): 7 s on 4 vCPUs (AMD EPYC).", "r²SCAN single point, 12 runs (6 atoms): from 7 s (243 k-points, light settings) to 20 s (800 k-points) on 4 vCPUs (AMD EPYC), summing to 2.8 min.", "r²SCAN single point, 3 runs (spin-polarised, light settings): from 13 s (12 atoms, 144 k-points) to 38 s (24 atoms, 72 k-points) on 16 vCPUs (AMD EPYC), summing to 65 s.", "r²SCAN relaxation (6 atoms, 400 k-points, 4 steps): 21 s on 4 vCPUs (AMD EPYC).", "r²SCAN single point with band energies (6 atoms, 400 k-points, bands at 172 k-points): 23 s on 4 vCPUs (AMD EPYC).", "Together these used 32 vCPU-minutes."]}}